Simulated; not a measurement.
{"formula": "Ca8AuGa2", "space_group": "C2/m", "property": "orbital make-up of the electronic states", "method": {"name": "r²SCAN, with Löwdin's projections of the states", "program": "our DFT code", "known_error": "In our tests on 61 crystals, our DFT code and VASP agreed within 0.05 eV on a centre and 1 point on a share nine times in ten, but another choice of orbitals often changes a share by 10 to 60% of itself, and typically moves a centre by 0.1 eV, or by 0.3 for an early metal's d and 0.7 for a metal's p."}, "notes": ["Our DFT code projects the states on free atoms' orbitals, made orthogonal by Löwdin's method, and our own script averages over energy, so counts and shares are approximate.", "A shell's centre is the mean energy of the middle 80% of its filled states, over all its element's atoms, and its marks are the means around their 10% and 90% points. Its count includes its share of the bonds, so a formally empty shell has one too.", "Energies are from the Fermi level, and states are counted down to −12 eV, or −17 for Ga 4s and Ga 4p. A shell may have gaps between its marks, so its centre is a mean and needn't be a level. Weight in a distant band can pull a mark far out, and the centre too.", "Densities of states are of both spins, and are converged to about 5%, except beside narrow peaks and in dips. Those at the Fermi level are averaged over about 0.1 eV, so beside a steep edge they take in its tail.", "The rest of the states lies in shells that aren't named, such as most elements' outer s, or in no orbital, as between the atoms. Most metals' empty p shells aren't projected on, so their neighbours' counts and shares take in part of that weight.", "The empty d shell of Ca is projected on for the shares, and not for the counts.", "The d shell of Ca is wide enough to take in part of the neighbours' states, so its weight at the Fermi level can be too high.", "These states are calculated without spin–orbit coupling, which would split Au 5d."], "structure": {"cell": {"a": 18.742, "b": 5.203, "c": 7.247, "beta": 107.98}, "sites": [["Ca", "4i", 0.0962, 0, 0.4412], ["Ca", "4i", 0.1648, 0, 0.9605], ["Ca", "4i", 0.2929, 0, 0.6888], ["Ca", "4i", 0.4687, 0, 0.2044], ["Au", "2a", 0, 0, 0], ["Ga", "4i", 0.317, 0, 0.2924]], "relaxed_in": "r²SCAN", "starting_structure": "a calculated one from the Alexandria database"}, "values": {"filled_shells": {"Au 5d": {"electrons_per_atom": 9.8, "centre_eV": -4.52, "lower_mark_eV": -4.6, "upper_mark_eV": -4.4}, "Ga 4s": {"electrons_per_atom": 1.7, "centre_eV": -5.67, "lower_mark_eV": -6.2, "upper_mark_eV": -3.0}, "Ga 4p": {"electrons_per_atom": 3.9, "centre_eV": -1.06, "lower_mark_eV": -2.2, "upper_mark_eV": -0.2}}, "states_at_the_fermi_level_per_eV_per_atom": 0.55, "mean_states_per_eV_per_atom_in_ranges_from_the_fermi_level": {"−1.5 to 0 eV": 0.66, "−0.3 to 0 eV": 0.82, "0 to 0.3 eV": 0.37, "0 to 1.5 eV": 0.72}, "shares_at_the_fermi_level_percent": {"Ca 3d": 55, "Ga 4p": 20, "the rest": 24}, "states_at_the_fermi_level_per_eV_per_atom_of_its_element": {"Ca 3d": 0.42, "Au 5d": 0.02, "Ga 4s": 0.01, "Ga 4p": 0.61}}, "ground_state": {"method": "r²SCAN", "program": "our DFT code", "energy_above_hull_meV_per_atom": 26, "magnetic_order": "none"}, "notes_on_the_results": {"notes": ["Within 1.5 eV of the Fermi level the density of states, per eV and atom and averaged over about 0.1 eV, is highest (1.39) at +1.40 eV. Within 1.5 eV of the Fermi level it is lowest (0.32) at the lower end of that range."]}, "run_times": {"this_property": ["Our DFT code, r²SCAN single point with density of states, 2 runs (11 atoms, 245 k-points, 1,690-point k-mesh for the density of states): 62 to 72 s each on 16 vCPUs (AMD EPYC).", "Of these, the runs added for the analysis of the shells (methods run: r²SCAN) used 17 vCPU-minutes.", "Of these, the runs added for the analysis of the Fermi level (methods run: r²SCAN) used 19 vCPU-minutes.", "A calculation may also rest on runs that weren't added for it."]}}